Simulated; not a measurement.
{"formula": "BaNdFe2O5", "space_group": "Pmma", "property": "relaxed structure and formation energy", "method": {"name": "r²SCAN+U (U = 2.5 eV on Fe)", "program": "our DFT code", "known_error": "On oxides and halides with a U in our tests, it missed measured formation enthalpies by 0.03 eV per atom and volumes by 1% on average. Its competing phases and elements may have used one too. Put on one zero, their energies agreed within 0.13 meV per atom in nine of ten, but about one magnetic run in fifty ended in another state."}, "notes": ["The hull is built from a list of measured and predicted phases of these elements, in the same method. Most of those were relaxed by a learned potential and then loosely by DFT, which in a few left the potential's cell as it was.", "The energies of the metals with a U, and of O₂, F₂ and Cl₂, each have a shift that is fitted to measured formation enthalpies.", "A label such as Fe1 counts that element's sites, in the structure's order.", "The formation energy is relative to bcc Ba, double hcp Nd, Fe's fitted energy and O₂'s fitted energy.", "Nd is calculated as trivalent, with its 4f electrons held in the core, so their moment and levels are left out. Its PAW file is pslibrary's, regenerated with an added f projector that was set by agreement with VASP.", "Holding 4f in the core leaves false steps in formation energy from one lanthanide to the next. In our tests against measurement, and relative to La₂O₃, the sesquioxides in plain r²SCAN are bound too weakly by 0.4 eV for each Pr, 0.25 for Nd and 0.1 for Sm, and too strongly by up to 0.1 for Tb to Er and 0.2 for Tm. Gd's and Lu's, with 4f in the valence, are 0.15 and 0.2 too weak on that scale. The steps are smaller in alloys. The energy above the hull mostly cancels these steps. A frozen 4f shell overstates the lanthanides' contraction. In our r²SCAN tests against measured cells, insulators' volumes were typically 2% too large with Pr or Nd and 1 to 2% too small with Dy to Tm, against 0.5% too large with Y, La or Lu.", "Its gap is called direct or indirect in the zone of the magnetic cell, which is twice as large as the crystal's primitive cell and folds its bands.", "In our tests on oxides, the gap in r²SCAN with a U missed measured ones by 0.5 eV on average, and was about as often too wide as too narrow.", "r²SCAN+U can choose the wrong magnetic order, or give one to a crystal that really has none."], "caution": "Some of these results are doubtful; see the notes after them.", "values": {"formation_energy_eV_per_atom": -2.573, "energy_above_hull_meV_per_atom": 2, "band_gap_eV": 1.24, "gap_is_direct": false, "least_direct_gap_eV": 1.29, "density_g_per_cm3": 6.43, "volume_Å3_per_atom": 13.57, "magnetic_order_without_4f_moments": "antiferromagnetic", "kind_of_order_is_decided_in_this_method": true, "net_moment_without_4f_moments_μB_per_formula_unit": 0.0, "dimensions_of_bonding": 3, "is_polar": false, "nearest_neighbours_Å": {"Fe–O": 1.88, "Nd–O": 2.47, "Ba–O": 2.82}, "neighbours": {"Ba": "12 O at 2.82 to 3.16 Å [BaO₁₂ cuboctahedron]", "Nd": "8 O (4 at 2.47, 2 at 2.50 and 2 at 2.53 Å) [NdO₈ cube]", "Fe1": "5 O (1 at 1.88, 2 at 1.98 and 2 at 2.00 Å) [FeO₅ square pyramid]", "Fe2": "5 O (2 at 1.98, 1 at 2.05 and 2 at 2.18 Å) [FeO₅ square pyramid]", "O1, O2 and O4": "2 Fe at 1.98 to 2.18 Å (154 to 160° apart), 2 Nd at 2.47 to 2.53 Å and 2 Ba at 3.03 to 3.16 Å", "O3": "2 Fe at 1.88 and 2.05 Å (180° apart) and 4 Ba at 2.82 Å"}, "shortest_distances_of_other_pairs_Å": {"Nd–Fe": 3.36, "Ba–Fe": 3.41, "Fe–Fe": 3.74, "Ba–Nd": 3.84, "Ba–Ba": 3.89, "Nd–Nd": 3.89}, "lowest_mixture_of_other_formulas": [{"formula": "Ba2NdFe3O8", "space_group": "P4/mmm", "share_of_atoms": 0.778, "formation_energy_eV_per_atom": -2.536, "structure_is_by_analogy": true}, {"formula": "Nd2O3", "space_group": "Ia-3", "share_of_atoms": 0.093, "formation_energy_eV_per_atom": -3.705, "structure_is_from": "the Materials Project"}, {"formula": "NdFeO3", "space_group": "Pnma", "share_of_atoms": 0.093, "formation_energy_eV_per_atom": -2.806, "structure_is_from": "the Materials Project"}, {"formula": "Fe", "share_of_atoms": 0.037}], "energy_above_that_mixture_meV_per_atom": 2}, "measured": ["Measured at an unlisted temperature, in space group Pmc2_1: a = 3.916 Å, b = 7.633 Å and c = 7.999 Å (Woodward et al., Journal of the American Chemical Society, 2003; COD 4113926). The relaxed volume is 2.2% larger. The relaxed crystal is more symmetric than the measured one: its cell's shape differs by strains of up to 1.6%, and its atoms are displaced by up to 0.12 Å.", "Measured on BaNdFe2O5 (P4/mmm): volume 13.35 Å³/atom (diffraction).", "Measured on BaNdFe2O5 (P4/mmm): volume 13.31 Å³/atom (diffraction)."], "structure": {"cell": {"a": 8.189, "b": 3.89, "c": 7.67}, "sites": [["Ba", "2a", 0, 0, 0], ["Nd", "2c", 0, 0, 0.5], ["Fe", "2f", 0.25, 0.5, 0.2489], ["Fe", "2f", 0.25, 0.5, 0.7366], ["O", "2e", 0.25, 0, 0.3072], ["O", "2e", 0.25, 0, 0.6866], ["O", "2f", 0.25, 0.5, 0.004], ["O", "4j", 0.0137, 0.5, 0.3021]], "relaxed_in": "r²SCAN+U (U = 2.5 eV on Fe)", "before_relaxation": {"source": "a measured one from the Crystallography Open Database", "space_group": "Pmc2_1", "cell": {"a": 3.916, "b": 7.633, "c": 7.999}, "sites": [["Ba", "2a", 0, 0.001, 0], ["Nd", "2a", 0, 0.494, 0.0085], ["Fe", "2b", 0.5, 0.2517, 0.2596], ["Fe", "2b", 0.5, 0.2642, 0.748], ["O", "2a", 0, 0.3025, 0.2588], ["O", "2a", 0, 0.3082, 0.7546], ["O", "2b", 0.5, 0.0064, 0.2394], ["O", "2b", 0.5, 0.2931, 0.0133], ["O", "2b", 0.5, 0.3155, 0.4978]]}}, "notes_on_the_results": {"notes": ["DFT reaches this structure both by itself and after a learned potential has taken the relaxation's first steps. No distortion of lower symmetry was looked for, except any that an order of spins or orbitals brings, so the crystal may be unstable against one.", "The crystal's relaxation began in space group Pmc2_1 with 18 atoms in the primitive cell, and ended within 0.03 Å of the higher symmetry of space group Pmma.", "Through its 12 O, Ba shares faces with 4 Ba, 2 Nd and 8 Fe, and corners with 4 Ba and 8 Nd. Through its 8 O, Nd shares faces with 2 Ba, edges with 4 Nd and 8 Fe, and corners with 8 Ba. Through its 5 O, each Fe shares faces with 4 Ba, edges with 4 Nd, and corners with 5 Fe (Fe–O–Fe 154 to 180°).", "Another structure of this formula, one from the Materials Project in space group Pmma too but with its atoms arranged differently, lies 8 meV per atom above the crystal.", "The lowest calculated mixture of competing phases rests on the fitted energy of Fe, with which that metal's compounds are usually off by 0.1 eV for each of its atoms, and seldom by over 0.3. Alloys and other metal-rich compounds of Fe are left out in r²SCAN+U, and one of them might lower the mixture.", "Occupations of the d shells' natural orbitals, out of 1 for each spin, with U = 2.5 eV on Fe: Fe1, majority 1.00 × 3, 0.99, 0.98 and minority 0.29, 0.24, 0.16, 0.15, 0.10; Fe2, majority 1.00, 0.99 × 2, 0.98, 0.96 and minority 0.98, 0.16, 0.08, 0.07, 0.06.", "The electrons with a U may settle in several states, and this is the lowest that a search found in this cell."]}, "run_times": {"relaxation_and_ground_state": ["Our DFT code, r²SCAN+U single point, 14 runs (18 atoms): from 22 s (60 k-points, light settings) to 69 s (40 k-points, spin-polarised) on 4 vCPUs (AMD EPYC), summing to 10 min.", "Our DFT code, r²SCAN+U single point, 16 runs (spin-polarised): from 13 s (36 atoms, 3×3×3 k-mesh, light settings) to 46 s (36 atoms, 36 k-points, light settings) on 16 vCPUs (AMD EPYC), summing to 9.4 min.", "Our DFT code, r²SCAN+U search for the lowest filling of the orbitals, 3 runs (spin-polarised, light settings): from 39 s (36 atoms, 8 k-points) to 2.2 min (18 atoms, 12 k-points) on 4 vCPUs (AMD EPYC), summing to 4.5 min.", "Our DFT code, r²SCAN+U relaxation, 5 runs (spin-polarised): from 32 s (18 atoms, 160 k-points, 2 steps) to 1.9 min (36 atoms, 3×3×3 k-mesh, 11 steps) on 16 vCPUs (AMD EPYC), summing to 6.2 min.", "Our DFT code, r²SCAN+U single point with band energies, 3 runs (36 atoms, 96 k-points, spin-polarised): from 45 s (bands at 16 k-points) to 69 s (bands at 55 k-points) on 16 vCPUs (AMD EPYC), summing to 2.8 min.", "Together these used 5.9 vCPU-hours."]}}